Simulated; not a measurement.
{"formula": "Mg2Ir3Sn2", "space_group": "R-3m", "property": "Mössbauer parameters", "of": {"nucleus": "119Sn"}, "method": {"name": "r²SCAN", "program": "dft", "known_error": "In our tests its isomer shifts missed 27 measured ones by 0.12 mm/s on average, and its splittings were typically a quarter off, and too large for tin(II)."}, "notes": ["The parameters are for atoms at rest. Velocities are for the γ ray of 23.87 keV. The splitting has the sign of eQVzz, for the excited level's tabulated quadrupole moment Q of −132 mb (Stone, IAEA, INDC(NDS)-0833, 2021).", "The isomer shift is against CaSnO₃ or SnO₂, from the density at the nucleus by a straight line that is fitted to the measured shifts of 27 sites. How well it ranks similar crystals hasn't been tested.", "Spin–orbit coupling is left out, which can move the gradients at and beside Ir and Sn. In our tests it moved some heavy elements' by next to nothing, and Bi's in Bi₂Se₃ by over half."], "values": {"sites": {"Sn": {"isomer_shift_mm_per_s": 1.35, "quadrupole_splitting_mm_per_s": -1.23, "Vzz_1e21_V_per_m2": 14.8, "asymmetry": 0, "Vzz_axis": "along c (towards a neighbouring Ir)"}}}, "structure": {"cell": {"a": 4.511, "c": 21.096}, "sites": [["Mg", "6c", 0, 0, 0.1317], ["Ir", "3a", 0, 0, 0], ["Ir", "6c", 0, 0, 0.2606], ["Sn", "6c", 0, 0, 0.3913]], "relaxed_in": "r²SCAN", "starting_structure": "a calculated one from the Alexandria database"}, "ground_state": {"method": "r²SCAN", "program": "dft", "energy_above_hull_meV_per_atom": 47, "magnetic_order": "none"}, "notes_on_the_results": {"notes": ["By Löwdin's projections, Sn's valence shell holds 1.42 s and 3.00 p electrons, of which the p orbital along the axis of Vzz holds 0.94 electrons, and the two across it 1.03 each on average. These counts move charge from anions to cations, so they compare only between sites with like neighbours, and to about 0.03 electron. In our tests an imbalance of under 0.2 electron followed the gradient poorly. In a few test crystals an s electron was worth about +3.6 mm/s of shift, and a p electron −0.4."]}, "run_times": {"this_property": ["r²SCAN single point with electric field gradients (7 atoms, 4,000 k-points): 16 s on 16 vCPUs (AMD EPYC).", "r²SCAN single point with electric field gradients (7 atoms, 1,568 k-points): 21 s on 4 vCPUs (AMD EPYC).", "r²SCAN single point (7 atoms, 864 k-points): 19 s on 4 vCPUs (AMD EPYC).", "Together these used 6.9 vCPU-minutes."]}}